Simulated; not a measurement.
{"formula": "ScRu4ZnGa2", "space_group": "P4/mmm", "property": "magnetic ordering temperature, exchange couplings and magnons", "method": {"name": "r²SCAN linear response, with a classical Monte Carlo", "program": "The DFT code and UppASD 6.0.2"}, "notes": ["The spins are turned slightly, with all the electrons free to relax, and the energy is mapped on E = −Σ J e·e over pairs of unit vectors, so a positive J favours parallel spins.", "The Curie–Weiss temperature is much rougher than an ordering temperature, and can have the wrong sign where couplings compete.", "A coupling's neighbours are the number of such pairs that an atom of its first site has, on average."], "caution": "Some of these results are doubtful; see the notes after them.", "values": {"curie_temperature_K": 177, "mean_field_temperature_K": 260, "curie_weiss_temperature_K": 260, "model_keeps_the_order": true, "magnon_bandwidth_meV": 485, "mean_spins_with_what_they_induce_μB": {"Ru": 0.49}, "chief_couplings": [{"pair": "Ru–Ru", "distance_Å": 2.86, "neighbours": 1, "J_meV": 14.1}, {"pair": "Ru–Ru", "distance_Å": 3.05, "neighbours": 4, "J_meV": 9.5}, {"pair": "Ru–Ru", "distance_Å": 3.24, "neighbours": 1, "J_meV": 3.0}, {"pair": "Ru–Ru", "distance_Å": 4.18, "neighbours": 4, "J_meV": 2.4}, {"pair": "Ru–Ru", "distance_Å": 4.31, "neighbours": 4, "J_meV": 0.9}, {"pair": "Ru–Ru", "distance_Å": 5.39, "neighbours": 2, "J_meV": 2.2}, {"pair": "Ru–Ru", "distance_Å": 5.39, "neighbours": 2, "J_meV": 0.8}, {"pair": "Ru–Ru", "distance_Å": 6.1, "neighbours": 2, "J_meV": -1.4}, {"pair": "Ru–Ru", "distance_Å": 6.1, "neighbours": 4, "J_meV": -0.7}]}, "structure": {"cell": {"a": 4.309, "c": 6.103}, "sites": [["Sc", "1a", 0, 0, 0], ["Ru", "4i", 0, 0.5, 0.2653], ["Zn", "1d", 0.5, 0.5, 0.5], ["Ga", "1b", 0, 0, 0.5], ["Ga", "1c", 0.5, 0.5, 0]], "relaxed_in": "r²SCAN", "starting_structure": "a calculated one from the Open Quantum Materials Database"}, "ground_state": {"method": "r²SCAN", "program": "dft", "energy_above_hull_meV_per_atom": 69, "magnetic_order": "ferromagnetic"}, "notes_on_the_results": {"notes": ["In this calculation it is a metal.", "All of one atom's couplings add up to: Ru +67.3 meV. The model fades them out between 12 and 24 Å, and each sum is of the faded ones, though the chief couplings are given whole.", "In the model this order is stable against every small turn, so no spiral, canting or other order lies lower.", "Moments this small change their size as they turn, which the model leaves out, so the temperatures may be wrong by a factor of two or more.", "The magnons are from linear spin-wave theory without anisotropy, and the stiffness D of ħω = Dq² is 181 meV Å², the geometric mean of three principal values that run from 98 to 250. That is an exchange stiffness A of 1.3 pJ/m. But the long waves depend too much on distant couplings for that to be given as a value. The higher magnons would be broadened by the electrons' spin flips. The model holds these small moments at a fixed size, so its magnons may be far off.", "The response is on a k-mesh of 864 points, with a smearing of 0.1 eV.", "A metal's distant couplings converge slowly. In our test on 142 metals of up to 16 atoms, by the force theorem, a k-mesh 1.5 times as fine, with the couplings faded out by 36 Å, changed the mean-field temperature by a median 1%. It changed those stiffnesses and magnon speeds that we would give as values by a median 3%, and one in ten by over 14%, and it reversed the order's stability against small turns in 9 of the metals.", "The remaining notes are on the crystal's structure and ground state.", "DFT often gives a metal weak moments that the real one lacks, so this one's may not be real.", "The ground state leaves out spin–orbit coupling, which is strong on Ru, and can change or remove the moments, and with them the order and any gap."]}, "run_times": {"this_property": ["r²SCAN single point (8 atoms, 150 k-points, spin-polarised, light settings): 9 s on 4 vCPUs (Intel Xeon).", "r²SCAN single point with exchange couplings (8 atoms, 864 k-points, spin-polarised): 14 min on 8 vCPUs (Intel Xeon).", "UppASD, classical Heisenberg Monte Carlo temperature scan with the model's ground state and spin waves (4 spins and 4,108 couplings per cell, supercells of some thousands of spins): 7.1 min on 4 vCPUs (AMD EPYC).", "Together these used 2.3 vCPU-hours."]}}